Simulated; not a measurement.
{"formula": "SrFeOsO6", "space_group": "P312", "property": "Bader charges", "method": {"name": "r²SCAN+U (U = 2.5 eV on Fe), with Bader's analysis of the density", "program": "our DFT code", "known_error": "In our tests on over 100 crystals, our DFT code's and VASP's mean charges of an element differed by 0.01 e in the median, and by about 0.3 e at most, in perchlorates, where our DFT code's match a calculation with all the electrons."}, "notes": ["A Bader charge is not an oxidation state: in a salt it's usually smaller, and in an alloy it also counts how the atoms share the space.", "Our own script averages the atoms' charges, and gives any maximum of the density on a bond between two like atoms of a non-metal or metalloid to those atoms.", "Electrons between the atoms, as in an electride, count as an atom's unless the density has a maximum there.", "The values leave out spin–orbit coupling.", "The remaining notes are on the crystal's structure and ground state.", "The magnetic orders were compared without spin–orbit coupling, which is strong on Os, and can change which is lowest.", "r²SCAN+U can choose the wrong magnetic order, or give one to a crystal that really has none."], "caution": "The crystal's structure or ground state is in some doubt; see the notes after the results.", "values": {"mean_charges_e": {"Sr": 1.71, "Fe": 1.93, "Os": 2.77, "O": -1.07}, "mean_basin_volumes_Å3": {"Sr": 17.8, "Fe": 7.6, "Os": 9.4, "O": 14.8}}, "structure": {"cell": {"a": 5.206, "c": 5.274}, "sites": [["Sr", "1a", 0, 0, 0], ["Fe", "1d", "1/3", "2/3", 0.5], ["Os", "1f", "2/3", "1/3", 0.5], ["O", "6l", 0.3902, 0.0176, 0.7012]], "relaxed_in": "r²SCAN+U (U = 2.5 eV on Fe)", "starting_structure": "a calculated one from the Alexandria database"}, "ground_state": {"method": "r²SCAN+U", "program": "our DFT code", "energy_above_hull_meV_per_atom": 41, "magnetic_order": "ferrimagnetic", "kind_of_order_is_decided_in_this_method": false}, "notes_on_the_results": {"notes": ["The remaining notes are on the crystal's structure and ground state.", "The magnetic order is undecided, since the lowest states are too close to rank with confidence.", "The crystal comes out as a metal with its U, which suits insulators: a U favours moments, and an order of charges or orbitals that would open a gap can be missed."]}, "run_times": {"this_property": ["Our DFT code, r²SCAN+U single point with Bader charges (9 atoms, 720 k-points, spin-polarised): 52 s on 16 vCPUs (AMD EPYC)."]}}